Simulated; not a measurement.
{"material": "amorphous Si₈₅B₁₅ oxynitride with 6% N", "family": "silicate glasses and oxynitrides", "design": {"base": "Si", "second": "B", "second_percent": 15, "third": null, "third_percent": 0, "fourth": null, "fourth_percent": 0, "nitrogen": 6}, "nominal_atomic_percent": {"B": 5.23, "N": 3.91, "O": 61.24, "Si": 29.63}, "method": "One cell of this glass, which learned potentials quenched from the melt and DFT then relaxed. One cell's values scatter about the glass's. Springs kept the hot anions from pairing. So fast a quench leaves more disorder than a real glass has, and the composition may really crystallise or unmix. VASP then calculated the cells in r²SCAN+rVV10 at one k-point, without spin. A cell counts as relaxed if no force is over 0.15 eV/Å. A learned potential proposes how the ions follow a strain or a field, and directions in which it slides are pinned. That can leave one cell's modulus a fifth too high. The moduli are Voigt's averages, an upper bound. Neighbours are counted within 1.32 times the cation's usual distance to its three nearest anions, and their means are over the cations. The mean bond length averages each kind of bond's median. The formation energy is from the elements' crystals and molecules, whose runs had their own cutoff and k-meshes, with no correction. The electrons' responses are plain r²SCAN's. The spectrum is of independent electrons on a finer mesh, with the empty bands raised by HSE06's shift. Tauc's line is fitted where α is 30,000 to 200,000 per cm, and no gap is given where it ends well below the cells' lowest transitions. The index is at 633 nm, from ε∞ in a finite field, with that spectrum's dispersion.", "check_against_measurements": {"summary": "Against measurements on dense films and bulk glasses of oxides and oxynitrides, this method's mean error, and its root-mean-square error in a change, were: density 1% low and 5% (45 cases); Young's modulus 18% low and 21% (29 cases); index 1% high and 3% (34 cases); dielectric constant κ 3% low and 37% (76 cases); Tauc gap 13% low and 23% (31 cases, and 1 with no value). Over amorphous materials of all sorts, they were 1% high and 2% for 50 bond lengths, and 1% high and 13% for 53 coordination numbers. No formation energy or thermal conductivity was compared.", "properties": {"density": {"bar": "met", "least_change_taken_as_resolved": "12%"}, "Young's modulus": {"bar": "missed, with an error in a change of 21% (23% among films), against a bar of 11% and 64% for predicting no change", "least_change_taken_as_resolved": "26%"}, "refractive index": {"bar": "missed, with an error in a change of 4.1% among films, against a bar of 3.5% and 19% for predicting no change", "least_change_taken_as_resolved": "7%"}, "dielectric constant κ": {"bar": "missed, with an error in a change of 37% (45% among films), against a bar of 15% and 90% for predicting no change", "least_change_taken_as_resolved": "57%"}, "Tauc gap": {"bar": "missed, with an error in a change of 23%, against a bar of 9% and 39% for predicting no change", "least_change_taken_as_resolved": "26%"}, "mean bond length": {"bar": "missed, with an error in a change of 2.7% among films, against a bar of 2% and 22% for predicting no change", "least_change_taken_as_resolved": "4%"}, "mean coordination number": {"bar": "missed, with an error in a change of 13% (15% among films), against a bar of 10% and 69% for predicting no change", "least_change_taken_as_resolved": "17%"}}}, "atoms_in_the_cell": {"B": 4, "N": 4, "O": 60, "Si": 30}, "density_g_per_cm3": 2.155, "youngs_modulus_gpa": 57.411, "mean_coordination": 3.853, "mean_bond_length_angstrom": 1.604, "formation_energy_ev_per_atom": -2.745, "static_dielectric_constant": 3.809, "refractive_index": 1.484, "tauc_gap_ev": 7.111, "bulk_modulus_gpa": 40.946, "shear_modulus_gpa": 22.668, "electronic_dielectric_constant": 2.176, "hse06_gap_between_levels_at_gamma_ev": 4.402, "failures": [], "structure_from_the_learned_potential": {"cubic_cell_side_angstrom": 11.384, "positions_angstrom": {"B": [[1.402, 10.297, 1.56], [2.851, 4.221, 9.705], [11.322, 10.421, 10.691], [5.888, 5.127, 2.801]], "N": [[4.786, 0.848, 5.566], [0.109, 11.375, 9.696], [5.749, 0.72, 3.388], [7.634, 7.63, 5.548]], "O": [[3.79, 10.206, 3.714], [1.419, 11.257, 2.493], [6.581, 10.977, 9.788], [3.528, 7.612, 9.316], [4.601, 5.303, 2.339], [7.25, 9.733, 7.356], [9.512, 0.54, 3.428], [5.575, 11.135, 0.844], [6.352, 5.995, 3.712], [2.602, 0.557, 7.125], [2.209, 2.88, 5.809], [8.156, 7.061, 8.765], [7.62, 10.551, 2.344], [9.508, 1.74, 8.79], [3.99, 7.878, 0.492], [10.426, 6.119, 7.589], [2.133, 9.026, 1.973], [2.365, 2.928, 9.498], [5.82, 9.689, 5.13], [11.056, 8.413, 6.277], [0.034, 2.155, 3.034], [4.963, 10.954, 7.854], [2.617, 4.837, 3.985], [7.244, 1.681, 1.352], [1.117, 7.512, 8.411], [0.902, 10.297, 0.353], [9.169, 4.717, 9.419], [8.278, 10.281, 5.004], [2.558, 2.159, 3.322], [4.598, 3.261, 4.446], [10.397, 6.936, 10.087], [10.299, 9.497, 10.76], [1.058, 0.703, 4.967], [7.252, 0.974, 7.703], [7.035, 2.622, 4.92], [4.475, 1.27, 10.393], [9.793, 9.329, 3.056], [2.249, 6.333, 1.81], [9.029, 3.081, 2.644], [8.239, 3.352, 7.106], [7.239, 3.0, 9.471], [1.151, 6.597, 5.897], [1.664, 8.999, 4.615], [0.279, 1.624, 7.358], [1.542, 7.593, 10.998], [3.553, 7.449, 3.642], [8.334, 3.816, 0.324], [8.744, 6.799, 3.167], [4.203, 9.99, 10.373], [4.236, 4.086, 9.868], [6.583, 4.07, 2.277], [11.279, 7.319, 3.68], [9.665, 2.658, 5.057], [8.246, 7.845, 11.25], [4.48, 2.175, 7.947], [6.899, 5.593, 10.474], [8.334, 4.994, 5.056], [2.112, 5.358, 9.663], [5.965, 8.04, 10.042], [10.453, 7.581, 1.259]], "Si": [[9.871, 8.001, 11.198], [7.282, 9.196, 5.771], [7.282, 7.147, 10.138], [7.767, 3.175, 1.671], [6.572, 0.348, 1.964], [8.772, 10.498, 3.499], [7.762, 6.428, 4.465], [8.047, 2.26, 8.259], [10.931, 1.041, 8.663], [5.607, 1.982, 4.566], [2.884, 8.913, 3.594], [6.575, 10.945, 8.151], [5.062, 10.929, 4.465], [3.992, 2.485, 9.455], [4.451, 8.397, 10.384], [2.452, 7.652, 0.927], [9.89, 2.09, 3.559], [0.575, 7.871, 5.011], [5.225, 11.223, 10.664], [3.295, 5.941, 3.011], [1.262, 1.196, 3.426], [9.533, 6.203, 8.919], [2.976, 3.306, 4.413], [2.067, 6.976, 9.568], [0.218, 7.115, 7.149], [9.979, 7.737, 2.799], [8.309, 3.466, 5.503], [4.205, 0.791, 7.128], [7.851, 4.286, 10.264], [1.53, 1.466, 6.324]]}}, "structure_relaxed_by_dft": {"cubic_cell_side_angstrom": 11.359, "positions_angstrom": {"B": [[1.392, 10.277, 1.561], [2.835, 4.233, 9.692], [11.285, 10.395, 10.654], [5.878, 5.098, 2.791]], "N": [[4.775, 0.86, 5.565], [0.121, 11.349, 9.669], [5.751, 0.728, 3.389], [7.615, 7.606, 5.543]], "O": [[3.803, 10.184, 3.7], [1.437, 11.233, 2.496], [6.57, 10.957, 9.785], [3.492, 7.629, 9.269], [4.59, 5.288, 2.322], [7.243, 9.693, 7.365], [9.528, 0.535, 3.44], [5.567, 11.082, 0.863], [6.352, 5.964, 3.698], [2.593, 0.558, 7.13], [2.207, 2.875, 5.81], [8.132, 7.042, 8.717], [7.624, 10.519, 2.361], [9.468, 1.743, 8.811], [3.979, 7.855, 0.472], [10.399, 6.067, 7.549], [2.137, 9.006, 1.965], [2.36, 2.927, 9.481], [5.816, 9.678, 5.138], [10.993, 8.364, 6.224], [0.062, 2.162, 3.021], [4.951, 10.926, 7.852], [2.608, 4.826, 3.979], [7.246, 1.654, 1.327], [1.077, 7.507, 8.38], [0.851, 10.266, 0.377], [9.12, 4.692, 9.385], [8.271, 10.269, 5.02], [2.59, 2.148, 3.327], [4.607, 3.277, 4.47], [10.366, 6.897, 10.05], [10.264, 9.466, 10.691], [1.064, 0.698, 4.96], [7.235, 0.963, 7.683], [7.048, 2.613, 4.905], [4.48, 1.289, 10.404], [9.799, 9.297, 3.081], [2.237, 6.313, 1.793], [9.016, 3.058, 2.627], [8.222, 3.342, 7.098], [7.18, 2.99, 9.448], [1.168, 6.58, 5.875], [1.661, 8.989, 4.603], [0.257, 1.625, 7.34], [1.519, 7.606, 10.97], [3.538, 7.428, 3.63], [8.29, 3.826, 0.319], [8.736, 6.775, 3.154], [4.17, 9.991, 10.354], [4.227, 4.095, 9.876], [6.55, 4.015, 2.284], [11.289, 7.281, 3.636], [9.676, 2.667, 5.048], [8.214, 7.824, 11.203], [4.48, 2.18, 7.947], [6.846, 5.59, 10.421], [8.336, 4.985, 5.045], [2.102, 5.368, 9.639], [5.939, 8.051, 9.985], [10.422, 7.575, 1.236]], "Si": [[9.84, 7.979, 11.147], [7.277, 9.167, 5.774], [7.245, 7.142, 10.085], [7.748, 3.154, 1.66], [6.572, 0.335, 1.968], [8.779, 10.471, 3.515], [7.752, 6.416, 4.456], [8.017, 2.252, 8.251], [10.894, 1.047, 8.657], [5.609, 1.99, 4.566], [2.886, 8.9, 3.584], [6.564, 10.909, 8.148], [5.063, 10.915, 4.468], [3.992, 2.498, 9.455], [4.425, 8.397, 10.339], [2.441, 7.637, 0.917], [9.895, 2.091, 3.55], [0.58, 7.844, 4.978], [5.211, 11.203, 10.662], [3.281, 5.921, 2.994], [1.284, 1.195, 3.423], [9.501, 6.172, 8.877], [2.984, 3.305, 4.421], [2.035, 6.986, 9.537], [0.202, 7.084, 7.112], [9.972, 7.71, 2.782], [8.313, 3.462, 5.496], [4.197, 0.794, 7.128], [7.798, 4.282, 10.233], [1.519, 1.463, 6.323]]}}, "run_times": ["melt and quench on the learned potential PET-MAD-S 1.6 (with VASP's single points, to correct its pressure), 6 runs (98 to 103 atoms): 6,037 to 6,638 s each on 4 vCPUs (AMD EPYC).", "r²SCAN+rVV10 relaxation in VASP, 6 runs (98 to 103 atoms): 210 to 751 s each on 16 vCPUs (AMD EPYC, Intel Xeon).", "r²SCAN response to a field in VASP, 4 runs (98 to 103 atoms): 755 to 2,347 s each on 16 vCPUs (AMD EPYC, Intel Xeon).", "r²SCAN response to a field in VASP (again, by damped steps, as the Born charges had missed their sum rule), 3 runs (98 to 103 atoms): 2,187 to 3,184 s each on 16 vCPUs (AMD EPYC).", "r²SCAN+rVV10 force constants in VASP, 4 runs (98 to 103 atoms): 532 to 809 s each on 16 vCPUs (AMD EPYC).", "r²SCAN+rVV10 elastic constants in VASP, 6 runs (98 to 103 atoms): 805 to 1,192 s each on 16 vCPUs (AMD EPYC, Intel Xeon).", "HSE06 levels in VASP, 4 runs (98 to 103 atoms): 121 to 398 s each on 16 vCPUs (AMD EPYC, Intel Xeon).", "r²SCAN optical spectrum in VASP, 4 runs (98 to 103 atoms): 625 to 789 s each on 16 vCPUs (AMD EPYC)."]}